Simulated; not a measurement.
{"formula": "La2IrSn3", "space_group": "Cm", "property": "Mössbauer parameters", "of": {"nucleus": "193Ir"}, "method": {"name": "r²SCAN", "program": "dft", "known_error": "These runs use's own PAW data, which differ from the ground state's."}, "notes": ["Spin–orbit coupling is left out, which can move the gradients at and beside Ir and Sn. In our tests it moved some heavy elements' by next to nothing, and Bi's in Bi₂Se₃ by over half.", "Where the asymmetry is near 1, the signs and Vzz's axis say little."], "structure": {"cell": {"a": 11.528, "b": 4.764, "c": 7.621, "beta": 130.49}, "sites": [["La", "2a", 0, 0, 0], ["La", "2a", 0.1273, 0, 0.6071], ["Ir", "2a", 0.3771, 0, 0.5806], ["Sn", "2a", 0.3812, 0, 0.222], ["Sn", "2a", 0.6745, 0, 0.9395], ["Sn", "2a", 0.7512, 0, 0.418]], "relaxed_in": "r²SCAN", "starting_structure": "a calculated one from the Alexandria database"}, "values": {"sites": {"Ir": {"isomer_shift_mm_per_s": -0.03, "quadrupole_splitting_mm_per_s": 1.96, "Vzz_1e21_V_per_m2": 11.1, "asymmetry": 0.97}}}, "ground_state": {"method": "r²SCAN", "program": "dft", "energy_above_hull_meV_per_atom": 80, "magnetic_order": "none"}, "notes_on_the_results": {"notes": ["The parameters are for atoms at rest. Velocities are for the γ ray of 73 keV. The splitting has the sign of eQVzz, for the ground level's tabulated quadrupole moment Q of +751 mb (Stone, IAEA, INDC(NDS)-0833, 2021).", "At Ir the asymmetry is so near 1 that the quadrupole splitting and Vzz have no sign.", "By Löwdin's projections in the DFT code, Ir's d orbitals hold 8.14 electrons, and dxy + dx²−y² − (dxz + dyz)/2 − dz² is +0.01, with z along the axis of Vzz. These counts move charge from anions to cations, so they compare only between sites with like neighbours, and to about 0.03 electron. A positive imbalance makes Vzz more positive, but uneven p orbitals, which aren't counted, often outweigh it.", "The isomer shift is against Ir metal, from the density at the nucleus by a straight line that is fitted to the measured shifts of 7 sites. So few sites make the known error itself unsure, and five of them are complex ions, which we calculated in salts of our own choice."]}, "run_times": {"this_property": ["r²SCAN single point with electric field gradients (6 atoms, 2,673 k-points): 53 s on 16 vCPUs (Intel Xeon).", "r²SCAN single point with electric field gradients on a coarser k-mesh as a check (6 atoms, 1,176 k-points): 2.8 min on 4 vCPUs (Intel Xeon).", "r²SCAN single point (6 atoms, 576 k-points): 52 s on 4 vCPUs (AMD EPYC).", "Together these used 29 vCPU-minutes."]}}